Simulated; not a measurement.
{"formula": "YPtSi", "space_group": "Pnma", "property": "plasma frequency and Fermi velocity", "method": {"name": "r²SCAN", "program": "The DFT code and BoltzTraP2 26.3.1", "known_error": "In our tests on 28 metals, its plasma frequencies missed the measured ones by 13% in the median and were mostly too high, most of all in the magnets Fe and FeSn, at 1.7 and 2.6 times the measured."}, "notes": ["BoltzTraP2 interpolated the bands from 1088 irreducible k-points. The sums over the Fermi surface are at 300 K, without spin–orbit coupling. The plasma frequency is Drude's, unscreened. All electrons are taken to have one mean free path λ, which isn't calculated. Correlations that make electrons heavier are left out.", "The remaining notes are on the crystal's structure and ground state.", "A real form can lie above another if it is made at high pressure or temperature. DFT can also misrank two forms, as r²SCAN puts rutile above anatase, and hcp Co above bcc."], "caution": "The crystal's structure or ground state is in some doubt; see the notes after the results.", "structure": {"cell": {"a": 7.013, "b": 4.278, "c": 7.45}, "sites": [["Y", "4c", 0.0032, 0.25, 0.2018], ["Pt", "4c", 0.3006, 0.25, 0.916], ["Si", "4c", 0.187, 0.25, 0.5881]], "relaxed_in": "r²SCAN", "starting_structure": "a calculated one from the Materials Project"}, "values": {"plasma_frequency_eV": 4.03, "rms_fermi_velocity_1e5_m_per_s": 5.36, "resistivity_times_mean_free_path_1e-16_ohm_m2": 17.1, "lowest_plasma_frequency_eV": 3.32, "highest_plasma_frequency_eV": 5.06, "resistivity_times_mean_free_path_along_best_axis_1e-16_ohm_m2": 10.7, "resistivity_times_mean_free_path_along_worst_axis_1e-16_ohm_m2": 24.9}, "ground_state": {"method": "r²SCAN", "program": "dft", "energy_above_hull_meV_per_atom": 8, "magnetic_order": "none"}, "notes_on_the_results": {"notes": ["The plasma frequency is 5.06 eV along b, 3.47 along c and 3.32 along a, with a root mean square of 4.03.", "The resistivity times λ is 10.7 × 10⁻¹⁶ Ω m² along b, 24.3 along c and 24.9 along a, with a harmonic mean of 17.1.", "The remaining notes are on the crystal's structure and ground state.", "The crystal lies 8 meV per atom above another structure of this formula, one built by analogy with a form of YPdSi, in space group Pmmn."]}, "run_times": {"this_property": ["r²SCAN single point with band energies, 7 runs (12 atoms, 192 k-points): from 10 s (bands at 168 k-points) to 1.7 min (bands at 1,088 k-points) on 16 vCPUs, summing to 4.1 min.", "BoltzTraP2, band interpolation and Boltzmann transport, 4 runs (12 atoms, 6 bands): from 5 s (69 irreducible k-points) to 10 s (1,088 irreducible k-points) on 4 vCPUs (AMD EPYC), summing to 26 s.", "Together these used 68 vCPU-minutes."]}}